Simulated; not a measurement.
{"material": "amorphous Ta₅₀Bi₄₅Ge₅ oxide", "nominal_atomic_percent": {"Bi": 14.88, "Ge": 1.65, "O": 66.94, "Ta": 16.53}, "how_its_cells_were_made": "The learned potential PET-MAD-S 1.6 cooled 6 melts of about 102 atoms (starting temperature 4000 to 4400 K) at 88 to 98 K/ps, with its pressure corrected to DFT's, to 45% of their starting temperature, and then to 300 K in a few ps. VASP, in r²SCAN+rVV10 without spin, then relaxed each glass's atoms and volume at 0 K. Springs kept the hot anions from pairing. So fast a quench leaves more disorder than a real glass has, and the composition may really crystallise or unmix.", "cells": 6, "density": {"method": "The volume that VASP's r²SCAN+rVV10 gave after the learned potential's quench.", "known_error": "It was 4% from the measured density (root mean square) in 45 oxide glasses and dense films.", "g_per_cm3": 7.97}, "thermal_conductivity": {"method": "Calculated by the harmonic theory of Allen and Feldman, in r²SCAN+rVV10 without spin, by our plane-wave PAW DFT code. That relaxed each cell's atoms again at its volume, to 0.003 eV/Å, and found its force constants by perturbation theory, at 500 eV and Γ. They were interpolated to 4×4×4 wavevectors, with the long-ranged forces of the Born charges. A mode's diffusivity sums its couplings to the others by the heat flux, and we gave that sum's delta function a Gaussian's standard deviation of 0.92 to 0.95 meV, which is four spacings of the lower half of the modes. The modes have Bose–Einstein statistics, and the structure is frozen at every temperature. Anharmonicity, the long free paths of sound waves, any electrons' heat and a film's interfaces are left out.", "known_error": "It usually reads low, and it failed its check on films. For about 55 bulk oxide glasses at room temperature, it gave a median 0.8 of the measured value, and 0.65 to 1.1 for eight in ten. About a quarter of those were measured as diffusivities, which we multiplied by our own heat capacities. For 19 oxide and nitride films the median was 0.8 too, but that range was 0.5 to 1.6, and it predicted the changes between one laboratory's films no better than assuming none. In–Zn and In–Ga–Zn oxides read 0.45 to 0.75, and no oxide of Hf or Zr could be checked. Other temperatures are nearly unchecked, and the cold values can be much lower still, as Si₃N₄'s was at 100 K.", "numerical_tests": "In tests on three to fourteen oxide cells each, other k-points, a higher cutoff or HSE06 moved the value at 300 K by under 2%. Twice the atoms moved Al₂O₃'s by 2%, and SiO₂'s by −1 ± 8%. VASP's force constants, with our own sum, agreed within 3% in two cells.", "cautions": ["Some of these results are doubtful; see the notes after them."], "at_300_k_w_per_m_k": 0.566, "its_standard_error_over_the_cells": 0.01, "by_cell_at_300_k_w_per_m_k": {"1": 0.599, "2": 0.54, "3": 0.539, "4": 0.56, "5": 0.614, "6": 0.542}, "thermal_diffusivity_at_300_k_mm2_per_s": 0.267, "by_temperature_w_per_m_k": {"100 K": 0.3, "150 K": 0.399, "200 K": 0.473, "250 K": 0.527, "300 K": 0.566, "400 K": 0.616, "500 K": 0.644, "600 K": 0.661}, "notes_on_the_results": {"cautions": ["In cells 1, 2 and 3, some interpolated modes away from Γ are imaginary, and are left out."]}}, "minimum_thermal_conductivity": {"method": "Cahill and Pohl's formula, for comparison, with the speeds of sound from Voigt's averages of VASP's r²SCAN+rVV10 elastic constants. For those a learned potential proposed how the ions follow a strain.", "known_error": "For about 75 oxides and nitrides, the value at 300 K was a median 1.0 times the measured one, and 0.7 to 1.6 for eight in ten. Such cells' Young's moduli average about a fifth under the measured ones, so the speeds are probably a tenth low.", "longitudinal_and_transverse_speeds_km_per_s": [3.17, 1.75], "at_300_k_w_per_m_k": 0.58, "at_high_temperature_w_per_m_k": 0.61}, "thermodynamics": {"method": "Our harmonic sums over the same r²SCAN+rVV10 modes of our DFT code, at constant volume.", "known_error": "They weren't checked against measurements. They leave out anharmonicity, expansion, the glass transition and the configurational entropy.", "heat_capacity_j_per_g_k": {"100 K": 0.131, "150 K": 0.18, "200 K": 0.217, "250 K": 0.245, "300 K": 0.266, "400 K": 0.292, "500 K": 0.308, "600 K": 0.317}, "vibrational_entropy_at_300_k_j_per_k_and_mole_of_atoms": 24.1, "zero_point_energy_mev_per_atom": 63.0}, "vibrations": {"method": "Our sums over the same harmonic r²SCAN+rVV10 modes and Allen–Feldman diffusivities of our DFT code, with the cells pooled. A participation ratio is 1 where all atoms share a mode's energy equally.", "known_error": "They weren't checked against measurements. In four cells of various glasses, VASP's wavenumbers agreed within about 5 cm⁻¹ (root mean square). So small a cell describes the lowest band poorly, and overstates a localised mode's participation ratio.", "columns": ["per cent of the modes", "their mean diffusivity in mm²/s", "per cent of the conductivity at 300 K", "their mean participation ratio at Γ", "per cent of the infrared intensity at Γ, by the Born charges of every cell"], "by_wavenumber_per_cm": {"0 to 50": [5.6, 0.448, 12.0, 0.2, 0.5], "50 to 100": [11.9, 0.298, 16.9, 0.23, 1.9], "100 to 150": [9.9, 0.24, 11.1, 0.32, 3.3], "150 to 200": [8.8, 0.216, 8.6, 0.35, 3.8], "200 to 250": [8.0, 0.245, 8.6, 0.35, 6.8], "250 to 300": [7.3, 0.285, 8.7, 0.34, 9.9], "300 to 350": [6.6, 0.28, 7.3, 0.33, 9.3], "350 to 400": [6.3, 0.253, 5.9, 0.28, 6.3], "400 to 450": [6.0, 0.242, 5.0, 0.24, 7.5], "450 to 500": [4.7, 0.217, 3.3, 0.19, 7.1], "500 to 550": [3.9, 0.219, 2.5, 0.17, 6.8], "550 to 600": [3.9, 0.232, 2.4, 0.17, 8.5], "600 to 650": [4.2, 0.259, 2.6, 0.2, 10.5], "650 to 700": [3.3, 0.282, 2.0, 0.19, 6.6], "700 to 750": [2.5, 0.314, 1.5, 0.18, 4.8], "750 to 800": [1.7, 0.255, 0.8, 0.16, 1.9], "800 to 850": [2.4, 0.155, 0.6, 0.14, 2.4], "850 to 900": [2.0, 0.096, 0.3, 0.09, 1.3], "900 to 950": [0.8, 0.038, 0.0, 0.05, 0.6], "950 to 1000": [0.2, 0.027, 0.0, 0.04, 0.2]}}, "dielectric_response": {"method": "Perturbation theory in r²SCAN+rVV10 by our DFT code, on a shifted 2×2×2 mesh, with the ions' part from the harmonic modes at Γ. One soft mode can dominate that part in a cell, so these are medians over every cell.", "known_error": "These weren't themselves checked against measurements. In 356 oxide cells both constants were a median 2% above those of a method in VASP, whose static constant erred by about 25% against measured oxides. That one was 1.6 to 1.8 times too high for five of nine films with much La or Zr, and only 0.4 to 0.6 of the four highest measured constants, those of Nb₂O₅, SrTa₂O₆, LaLuO₃ and a bismuth borate.", "electronic_dielectric_constant": 4.58, "static_dielectric_constant": 25.3, "mean_born_charges_e": {"Bi": 4.28, "Ge": 3.8, "O": -2.51, "Ta": 5.96}}, "run_times": ["r²SCAN+rVV10 relaxation, perturbation theory with a field and Allen–Feldman sums in our DFT code, 6 runs (100 to 103 atoms): 697 to 932 s each on 16 vCPUs (AMD EPYC)."]}